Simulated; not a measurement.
{"series": "Guests in VSi₂, on the Si site", "what_changes": "the guest", "about": "These values are gathered from the members' own records, and the series may have further members that aren't given here. A pair of members is compared in the methods that have both. The methods disagree on it if two put it in opposite orders, each by more than any stated margin, and it's otherwise too close to tell if one is within that margin. Signs are counted likewise. A percentage is null where the mean size is within the margin. Agreement between methods doesn't show that they're right.", "quantities": [{"quantity": "the solution energy from the guest's element, with the replaced atom going to its own pure element, in eV", "methods_and_checks": ["The other methods are single points. These solution energies haven't been checked against measurements."], "members": [{"member": "Li"}, {"member": "Be"}, {"member": "Na"}, {"member": "Mg"}, {"member": "Al"}, {"member": "K"}, {"member": "Ca"}, {"member": "Sc"}, {"member": "Ti"}, {"member": "Cr"}, {"member": "Mn"}, {"member": "Fe"}, {"member": "Co"}, {"member": "Ni"}, {"member": "Cu"}, {"member": "Zn"}, {"member": "Ga"}, {"member": "Ge"}, {"member": "Y"}, {"member": "Zr"}, {"member": "Nb"}, {"member": "Mo"}, {"member": "Ru"}, {"member": "Rh"}, {"member": "Pd"}, {"member": "Ag"}, {"member": "Cd"}, {"member": "In"}, {"member": "Sn"}, {"member": "Sb"}, {"member": "La"}, {"member": "Hf"}, {"member": "Ta"}, {"member": "Re"}, {"member": "Os"}, {"member": "Ir"}, {"member": "Pt"}, {"member": "Au"}, {"member": "Bi"}]}, {"quantity": "the migration barrier of the guest and a vacancy as a pair, along the easiest direction, in eV", "methods_and_checks": ["The other methods are single points. In compounds, activation energies were on average 51% off the measured ones, and 9 of 10 were too high. That misses our mark for the values."], "members": [{"member": "Li"}, {"member": "Be"}, {"member": "Na"}, {"member": "Mg"}, {"member": "Al"}, {"member": "Si (the host's own)"}, {"member": "K"}, {"member": "Ca"}, {"member": "Co"}, {"member": "Ni"}, {"member": "Cu"}, {"member": "Zn"}, {"member": "Ga"}, {"member": "Ge"}, {"member": "Rh"}, {"member": "Pd"}, {"member": "Ag"}, {"member": "Cd"}, {"member": "In"}, {"member": "Sn"}, {"member": "Sb"}, {"member": "La"}, {"member": "Ir"}, {"member": "Pt"}, {"member": "Au"}, {"member": "Bi"}]}, {"quantity": "the activation energy at a fixed concentration of vacancies, in eV", "methods_and_checks": ["The other methods are single points. In compounds, activation energies were on average 51% off the measured ones, and 9 of 10 were too high. That misses our mark for the values."]}, {"quantity": "the binding energy of the lowest pair of the guest and a vacancy, positive where they attract, in eV", "methods_and_checks": ["The other methods are single points. In compounds, activation energies were on average 51% off the measured ones, and 9 of 10 were too high. That misses our mark for the values."]}]}